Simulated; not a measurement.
{"fragment": "AlCl3", "formula": "AlCl3", "covered_by": "F*, 24 in the cell, or 17.5 a nm²", "face": "γ-TiAl(110)", "about": "Part of a network of reactions for the thermal atomic layer deposition of TiAl on itself. The slab was cut from the crystal at rev-vdW-DF2's lattice (a = 2.808, c = 4.064 Å), and is 8.4 Å thick, with its lowest 57% of atoms held and Al outermost. Its indices are those of the usual four-atom cell, whose a is √2 times that one. In rev-vdW-DF2 it had the lowest surface energy, by only 1 to 3%, of 8 endings of 5 low-index faces that aren't polar, each in its smallest cell, at chemical potentials midway between those of the film's equilibria with its two neighbouring solids. In rev-vdW-DF2's tests of this slab with Cl, CO and an adatom, a finer k-mesh than the energies' moved an energy of adsorption by up to 0.02 eV (1.3%), a wider cell (where the site was the same) by 0.02 eV (1.4%), and more held layers by 0.09 eV (6.0%), where the percentages are of those energies' mean size. The film is taken to be this form of the crystal, though it may grow in another, or be amorphous. The clean slab has no moment in rev-vdW-DF2, but r²SCAN+rVV10 has a magnetic state that is 5 meV an atom lower, which isn't used.", "method": "Plane-wave PAW DFT in our DFT code. rev-vdW-DF2 made the structures and vibrations, from starts that learned potentials proposed, and r²SCAN+rVV10, optB88-vdW and RPBE are single points on those structures. optB88-vdW is close kin to rev-vdW-DF2, so their agreement shows little. RPBE has no dispersion, so it binds large fragments too weakly, to the slab and to each other. A star marks what is adsorbed. Energies are electronic, with no zero-point energy unless they say so. PET-MAD ran with D3 dispersion. The slab is Al48Ti36, with its lowest 48 atoms held, in a cell of 1.37 nm² by 27.5 Å, with a dipole correction. Its k-mesh is 2×2 shifted for structures and 3×3 for energies, which are extrapolated from a Gaussian smearing of 0.2 eV. Each energy had a search for lower electronic states. rev-vdW-DF2's also tested for a magnet, and the other methods have spin only where it found one. In a bond or a structure the slab's atoms are marked (s) and the layer's (l), and z is from the slab's highest atom under the layer alone. Atoms count as bonded within 1.22 times the sum of their covalent radii plus 0.1 Å, and hollows of different stacking aren't told apart. Wavenumbers are with the slab held still, so by the reduced mass the stretch of a bond to one of its atoms is too low, by up to about half where that atom is much the lighter. The layer is held still too, so the stretch of a heavy atom's bond to one of its light atoms can be several times too low. The layer's copies are spectators, and whatever the equation names is added to them. Every structure has that same count, which stay whole on the slab but are arranged anew, and its energy is taken against the layer alone, as its own search arranged it, which needn't be the lowest way. What is added can squeeze the spectators into the rest of a small cell, which can cost more than on a wide face at this coverage. Only a metal atom that is added, bare or in a complex, may bond to spectators, and not if one of its ligands is their like. Any other bond to one counts as another species, and so as another step. Whether such a layer would form, or last at a process's temperature, isn't tested here.", "the_layer_alone_in_rev-vdW-DF2": {"copies_by_their_bonds": {"F to 2 Al": 16, "F to 1 Al and 2 Ti": 8}, "copies_under_a_slab_atom": 2, "it_rebuilds_the_face": "It moves atoms of the slab by up to about 1.3 Å."}, "known_errors": ["Against 9 binding energies of H, O and small molecules on Ru, Rh and Ir, derived from measurements, the mean absolute error was 0.33 eV (29% of the mean size) in rev-vdW-DF2, 0.49 (43%) in r²SCAN+rVV10, 0.33 (29%) in optB88-vdW and 0.29 (25%) in RPBE. In rev-vdW-DF2, all of them were too strong. RPBE's error is mostly that of NH₃ and two alkanes, which it binds too weakly or not at all. In rev-vdW-DF2, 7 differences between them of over 0.2 eV (0.61 on average) were 25% off, and 100% had the right sign. So rev-vdW-DF2 missed our pass mark (0.2 eV and 25%, with differences under 50% off and 85% right in sign). Trends between faces are barely tested. No measured case had a halogen, a precursor or a large ligand, or was on Mo or a compound.", "In all 26 whole reactions that were checked against tabulated enthalpies (of metal halides, carbonyls and RuO₄), all four methods put the way from the gaseous precursor to the film too far uphill, by a mean 1.6 to 1.9 eV a molecule (47% to 57% of the mean size). Their spread doesn't show this error, and how it's shared among the steps is unknown.", "That check is of clean faces. Among spectators only two values were checked, water's binding among O on Ru and CO's barrier to burning among O on Rh (with 0.44 of a layer, against the measured 0.5), and the mean absolute error was 0.18 eV (20% of the mean size) in rev-vdW-DF2, 0.33 (37%) in r²SCAN+rVV10, 0.18 (21%) in optB88-vdW and 0.27 (30%) in RPBE. These are too few for a pass.", "A lower arrangement may exist. A fragment that is no step's reactant has seldom had such a start.", "Of 161 random states and tops on covered faces, a search twice as long from another seed found one lower by over 0.1 eV for 29 (18%), by 1.12 eV at most, and only a higher one for 25. It found one for 1 of the 2 that had none.", "In 14 random cases with no spin in the narrower cells, VASP's r²SCAN+rVV10 gave the saddles' heights over their two ends within 0.008 eV of this program's on average (1.0% of their mean size), and 0.04 eV at worst."], "search": "The learned potential PET-MAD relaxed 112 starts, and then 240 changes to the lowest. The starts brought the free molecule down onto the layer or into a hole in it, or took its poses from the clean face, so a lower form may lie behind a barrier. Some were set aside, as one of the slab's atoms left its site (42 starts); a spectator rose out of contact with the slab (1 start); it broke up (1 start). Another learned potential relaxed the lowest again. DFT relaxed 8 of the proposed structures. The given state is from one that was taken from the path of a step.", "reaction": "AlCl3(g) → AlCl3*", "its_energy_eV": {"covered": {"rev-vdW-DF2": -1.67, "r²SCAN+rVV10": -2.04, "optB88-vdW": -1.78, "RPBE": -1.15, "range": "0.89 eV, 54% of their mean size (0.37 eV without RPBE)", "signs": "agree"}, "clean": {"rev-vdW-DF2": -2.0, "r²SCAN+rVV10": -2.12, "optB88-vdW": -2.0, "RPBE": -1.22}}, "rise_from_the_clean_face_eV": {"rev-vdW-DF2": 0.34, "r²SCAN+rVV10": 0.08, "optB88-vdW": 0.22, "RPBE": 0.07, "range": "0.27 eV, 152% of their mean size (0.26 eV without RPBE)", "signs": "agree"}, "in_rev-vdW-DF2": {"bonded": "Al to 1 Al; Cl to 1 Al; Al to a spectator's F", "bonded_on_the_clean_face": "Al to 4 Al and 1 Ti; Cl to 1 Al (×2)", "bonds_to_the_slab_Å": {"Al1–Al(s)": [3.0], "Cl2–Al(s)": [2.37]}, "own_bonds_Å": {"Al1–Cl2": 2.26, "Al1–Cl3": 2.09, "Al1–Cl4": 2.09}, "bader_charge_e": 0.06, "bader_charges_e": {"Al1": 2.43, "Cl2": -0.79, "Cl3": -0.79, "Cl4": -0.79}, "work_function_eV": {"the_layer_alone": 4.82, "with_it": 5.15}, "to_the_nearest_spectators_Å": ["Al1–F(l) 1.80", "Cl2–F(l) 2.95", "Cl2–F(l) 2.98"], "structure_Å": "Al1 0.00 0.00 3.63; Cl2 1.95 0.17 2.49; Cl3 -0.25 -1.91 4.44; Cl4 -0.43 1.74 4.70; Al(s) 0.44 0.11 0.66; F(l) -0.81 0.06 2.02; F(l) 0.53 -1.68 0.68; F(l) 0.36 1.89 0.65"}, "notes": ["AlCl3* is bound differently on the clean face (Al to 4 Al and 1 Ti; Cl to 1 Al (×2)), so the two faces' values are of unlike states."], "doubts": ["Some of these results are doubtful; see the notes after them."], "notes_on_the_results": {"doubts": ["AlCl3*, with the layer, moves an atom of the slab by about 1.57 Å, so it doesn't simply lie on the face as that was cut.", "In rev-vdW-DF2 1 of 8 starts of AlCl3* didn't stay as they were. The lowest of those moved an atom of the surface by 1.9 Å, 1.34 eV above the given state."]}, "run_times": ["a search for a fragment's layers with the learned potential PET-MAD (116 atoms): 7,707 s on 16 vCPUs (AMD EPYC).", "anneals by molecular dynamics, and relaxations with a learned potential, and not DFT (108 atoms): 77 s on one shared H100.", "relaxations with a learned potential, and not DFT, 2 runs (108 to 112 atoms): 2 to 3 s each on one shared H100.", "rev-vdW-DF2 relaxation of a slab in our DFT code, 13 runs (108 to 112 atoms): 75 to 372 s each on 16 vCPUs (AMD EPYC, Intel Xeon).", "rev-vdW-DF2 single point on a slab in our DFT code, with a search for lower electronic states, 6 runs (108 to 112 atoms): 22 to 1,550 s each on 16 vCPUs (AMD EPYC, Intel Xeon).", "a search for a fragment's poses with the learned potential PET-MAD (88 atoms): 583 s on 16 vCPUs (AMD EPYC).", "a search for a fragment's poses among spectators with the learned potential PET-MAD (112 atoms): 2,611 s on 16 vCPUs (AMD EPYC).", "r²SCAN+rVV10 single point on a slab in our DFT code, with a search for lower electronic states, 4 runs (108 to 112 atoms): 263 to 893 s each on 16 vCPUs (AMD EPYC, Intel Xeon).", "optB88-vdW single point on a slab in our DFT code, with a search for lower electronic states, 4 runs (108 to 112 atoms): 52 to 155 s each on 16 vCPUs (AMD EPYC, Intel Xeon).", "RPBE single point on a slab in our DFT code, with a search for lower electronic states, 4 runs (108 to 112 atoms): 36 to 73 s each on 16 vCPUs (AMD EPYC, Intel Xeon).", "rev-vdW-DF2 force constants of an adsorbate by finite differences in our DFT code (112 atoms): 460 s on 16 vCPUs (AMD EPYC).", "rev-vdW-DF2 relaxation with a molecule's height held in our DFT code, with the learned potential PET-MAD choosing the steps, 2 runs (112 atoms): 124 to 641 s each on 16 vCPUs (AMD EPYC, Intel Xeon)."]}